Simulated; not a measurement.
{"formula": "CaPbO3", "space_group": "Pnma", "property": "Seebeck coefficient against doping and temperature", "of": {"carriers": "holes"}, "method": {"name": "Boltzmann equation at a constant relaxation time, on r²SCAN's bands with spin–orbit coupling", "program": "The DFT code and BoltzTraP2 26.3.1", "known_error": "In our only tests with gaps over 1 eV in r²SCAN, on three oxides and TiCoSb, whose gaps reach 2.2 eV, it fell short of all 14 measured coefficients, typically by a third. Our checks add no k-points between the lines that a note describes, so a value can occasionally be off by several times what they show, above all where many bands cross near an edge, as in a supercell."}, "notes": ["Each mass is that of one parabolic band with as many holes and the same conductivity or Seebeck coefficient.", "The values without an axis are for grains of all orientations side by side.", "While one sign of carrier conducts, the coefficient depends on how the relaxation time changes with energy, and not on its length. The second set of values has scattering in proportion to the density of states, which in doped crystals missed measurements by more, nearly always falling short, and sometimes had the wrong sign.", "Doping only moves the Fermi level in the static crystal's bands, which is crude at 10²¹ per cm³. Phonon drag and polarons are left out, and whether the crystal can be so doped or so heated isn't calculated.", "The remaining notes are on the crystal's structure and ground state.", "A real form can lie above another if it is made at high pressure or temperature. DFT can also misrank two forms, as r²SCAN puts rutile above anatase, and hcp Co above bcc.", "The gap in r²SCAN is typically 20 to 30% too narrow, by our tests."], "caution": "Some of these results are doubtful; see the notes after them.", "values": {"net_doping_per_cm3": [1e+18, 1e+19, 1e+20, 1e+21], "seebeck_coefficient_microvolt_per_K": {"300 K": [633, 437, 259, 120], "600 K": [760, 562, 366, 181], "900 K": [736, 613, 416, 223]}, "seebeck_coefficient_with_scattering_by_density_of_states_microvolt_per_K": {"300 K": [506, 310, 130, 48], "600 K": [646, 448, 255, 96], "900 K": [null, 510, 329, 145]}, "seebeck_coefficient_by_axis_microvolt_per_K": {"a": {"300 K": [595, 398, 219, 93], "600 K": [726, 528, 334, 158], "900 K": [704, 592, 396, 206]}, "b": {"300 K": [742, 544, 346, 148], "600 K": [799, 600, 401, 201], "900 K": [776, 632, 434, 236]}, "c": {"300 K": [605, 409, 230, 101], "600 K": [738, 540, 345, 168], "900 K": [690, 601, 405, 214]}}, "conductivity_over_relaxation_time_1e18_per_ohm_m_s": {"300 K": [0.021, 0.21, 2.0, 17], "600 K": [0.015, 0.15, 1.5, 13], "900 K": [0.011, 0.1, 1.0, 9.4]}, "conductivity_over_relaxation_time_by_axis_1e18_per_ohm_m_s": {"a": {"300 K": [0.031, 0.31, 2.8, 17], "600 K": [0.016, 0.16, 1.6, 12], "900 K": [0.011, 0.099, 0.97, 8.4]}, "b": {"300 K": [0.015, 0.16, 1.8, 24], "600 K": [0.019, 0.19, 2.0, 20], "900 K": [0.016, 0.15, 1.5, 14]}, "c": {"300 K": [0.017, 0.17, 1.5, 10], "600 K": [0.0097, 0.097, 0.94, 7.7], "900 K": [0.0067, 0.062, 0.61, 5.4]}}, "undoped_seebeck_coefficient_microvolt_per_K": {"600 K": -558, "900 K": -450}, "undoped_seebeck_coefficient_with_scattering_by_density_of_states_microvolt_per_K": {"600 K": -1010, "900 K": -677}, "undoped_seebeck_coefficient_by_axis_microvolt_per_K": {"a": {"600 K": -572, "900 K": -489}, "b": {"600 K": -450, "900 K": -343}, "c": {"600 K": -683, "900 K": -539}}, "undoped_conductivity_over_relaxation_time_1e18_per_ohm_m_s": {"600 K": 5.9e-05, "900 K": 0.006}, "undoped_conductivity_over_relaxation_time_by_axis_1e18_per_ohm_m_s": {"a": {"600 K": 6.4e-05, "900 K": 0.0064}, "b": {"600 K": 6.4e-05, "900 K": 0.0065}, "c": {"600 K": 4.9e-05, "900 K": 0.005}}, "undoped_carriers_of_each_sign_per_cm3": {"600 K": 860000000000000.0, "900 K": 9.7e+16}, "fermi_level_below_the_valence_band_top_eV": {"300 K": [-0.11, -0.05, 0.02, 0.11], "600 K": [-0.31, -0.19, -0.07, 0.07], "900 K": [-0.54, -0.37, -0.19, 0.0]}, "conductivity_mass_in_electron_masses": {"300 K": [1.3, 1.3, 1.4, 1.6], "600 K": [1.9, 1.9, 1.9, 2.1], "900 K": [2.7, 2.7, 2.7, 3.0]}, "seebeck_mass_in_electron_masses": {"300 K": [2.9, 3.0, 3.4, 4.5], "600 K": [3.9, 3.9, 4.0, 4.1], "900 K": [3.9, 3.9, 3.9, 3.9]}, "highest_power_factor_over_relaxation_time_1e10_W_per_m_K2_s": {"300 K": 25, "600 K": 43, "900 K": 47}, "doping_at_that_power_factor_per_cm3": {"300 K": 8e+20, "600 K": 1e+21, "900 K": 1e+21}, "seebeck_coefficient_at_that_power_factor_microvolt_per_K": {"300 K": 131, "600 K": 181, "900 K": 223}, "gap_of_these_bands_eV": 1.21}, "structure": {"cell": {"a": 5.91, "b": 8.172, "c": 5.664}, "sites": [["Ca", "4c", 0.0607, 0.25, 0.4819], ["Pb", "4a", 0, 0, 0], ["O", "4c", 0.4406, 0.25, 0.6267], ["O", "8d", 0.1953, 0.5666, 0.6904]], "relaxed_in": "r²SCAN", "starting_structure": "a calculated one from the Materials Project"}, "ground_state": {"method": "r²SCAN", "program": "dft", "energy_above_hull_meV_per_atom": 17, "magnetic_order": "none"}, "notes_on_the_results": {"notes": ["The undoped crystal's own electrons and holes change the coefficient by 10 μV/K or more up to 10¹⁸ per cm³ at 900 K, and the second set's often at heavier doping and lower temperature too. Those values hang on the gap, and on giving electrons and holes the same relaxation time. r²SCAN usually makes a gap too narrow. HSE06 gives these bands a gap of 1.70 eV.", "The bands have a gap of 1.21 eV, against a gap of 1.22 eV without spin–orbit coupling.", "Within 0.3 eV of their top, the valence bands have maxima at Γ (one valley), at the zone-boundary point k = (0.5, 0, 0.5) (one valley, 0.05 eV lower), at the zone-boundary point k = (0.5, 0, 0.5) (one valley, 0.07 eV lower), at the zone-boundary point k = (0, 0.5, 0) (one valley, 0.08 eV lower) and further off at other points. Here k is in the reciprocal axes of the conventional cell. Valleys with a barrier of under 15 meV between them count as one. Where two bands cross, the interpolation can make the crossing look like a valley.", "The sums count the calculated bands' states within 1.2 eV of the band edges, with BoltzTraP2's limit on the Fermi function's argument (fd._FD_XMAX) set to 60. For the second set, our script finds the mean squared velocity at each energy in bins of 0.005 meV, on up to eight randomly shifted k-meshes.", "BoltzTraP2 interpolated the bands from 484 k-points that symmetry leaves distinct, and misses further points near the edges by about 1 meV. The crystal's lattice planes lie up to 8.2 Å apart, so each k-point near a band edge was put on a line of 12 across the zone, at right angles to those planes. As a check, the sums were repeated with lines of half as many, and with a Fourier series that is smoother from one line to the next, each time with other random shifts. That changes the given tables of Seebeck coefficients and conductivities by 4% or less, with a coefficient's size taken as at least 86 μV/K and at most 500. Any that it changes by over 5%, or doesn't give, is null, as is an axis's coefficient wherever its conductivity is. So is any mass or power factor that rests on one, or itself changes by over 10%, or whose best doping isn't settled.", "The undoped values hang on the gap, and the coefficient above all on the assumption that electrons and holes have the same relaxation time. At 600 and 900 K they hold only for a perfect crystal, since a real one's defects can outnumber so few carriers. At 300 K so few carriers cross the gap that they aren't given.", "The highest power factor is sought among the dopings of 10¹⁷ to 10²¹ per cm³ that give the coefficient the carriers' own sign, and leave the Fermi level within 0.5 eV of the gap. At 600 and 900 K it is still rising at one of those limits.", "The remaining notes are on the crystal's structure and ground state.", "The crystal lies 17 meV per atom above another structure of this formula, one from OQMD in space group R-3."]}, "run_times": {"this_property": ["r²SCAN+SOC single point with band energies, 3 runs (20 atoms, 36 k-points): from 22 s (bands at 34 k-points) to 54 s (bands at 97 k-points) on 16 vCPUs (AMD EPYC), summing to 99 s.", "r²SCAN+SOC single point with band energies, 2 runs (20 atoms, 36 k-points): 2.5 min (bands at 175 k-points) and 2.7 min (bands at 176 k-points) on 16 vCPUs (Intel Xeon).", "BoltzTraP2, band interpolation and Boltzmann transport, 3 runs (20 atoms, 20 bands): from 14 s to 19 s (both of those: 484 irreducible k-points) on 4 vCPUs (AMD EPYC), summing to 48 s.", "BoltzTraP2, band interpolation and search for valleys (20 atoms, 20 bands, 139 irreducible k-points): 3 s on 4 vCPUs (Intel Xeon).", "Together these used 1.9 vCPU-hours."]}}